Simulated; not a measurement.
{"formula": "RbAlO2", "space_group": "Fd-3m", "property": "band gap", "method": {"name": "HSE06, without phonons or spin–orbit coupling, but for the values that name the coupling", "program": "dft"}, "notes": ["The remaining notes are on the crystal's structure and ground state.", "A real form can lie above another if it is made at high pressure or temperature. DFT can also misrank two forms, as r²SCAN puts rutile above anatase, and hcp Co above bcc."], "caution": "The crystal's structure or ground state is in some doubt; see the notes after the results.", "structure": {"origin_choice": 2, "cell": {"a": 8.024}, "sites": [["Rb", "8a", 0.125, 0.125, 0.125], ["Al", "8b", 0.375, 0.375, 0.375], ["O", "16d", 0.5, 0.5, 0.5]], "relaxed_in": "r²SCAN", "starting_structure": "a calculated one from the Materials Project"}, "values": {"band_gap_eV": 5.09, "gap_type": "direct", "valence_top_at": "Γ", "conduction_bottom_at": "Γ", "least_direct_gap_eV": 5.09, "band_gap_with_spin_orbit_eV": 5.09}, "ground_state": {"method": "r²SCAN", "program": "dft", "energy_above_hull_meV_per_atom": 22, "band_gap_eV": 4.26, "magnetic_order": "none"}, "notes_on_the_results": {"notes": ["The valence bands are as high at L, to within 0.01 eV.", "Spin–orbit coupling doesn't change the gap in r²SCAN on this structure, and so is taken not to change HSE06's.", "The remaining notes are on the crystal's structure and ground state.", "The crystal lies 22 meV per atom above another structure of this formula, one from OQMD in space group Pbca."], "on_the_method": {"known_error": "In our tests on crystals other than halides to which it gave 4 to 6 eV, HSE06 missed 14 measured band gaps by 0.4 eV on average, nearly always too narrow, and 28 edges of absorption by as much, either way."}}, "run_times": {"this_property": ["HSE06 single point (8 atoms, 4×4×4 k-mesh): 6 s on 16 vCPUs (AMD EPYC).", "r²SCAN+SOC single point with band energies (8 atoms, 4×4×4 k-mesh, with a search for the band edges over many further k-points): 6 s on 16 vCPUs (AMD EPYC).", "Together these used 3.2 vCPU-minutes.", "Of these, the runs added for a study of the band edges with spin–orbit coupling (methods run: r²SCAN+SOC) used 96 vCPU-seconds.", "A calculation may also rest on runs that weren't added for it."]}}